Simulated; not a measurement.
{"formula": "C16H13ClO2", "space_group": "P1", "property": "relaxed structure and formation energy", "method": {"name": "r²SCAN+rVV10", "program": "dft", "known_error": "On molecular and organic crystals with hydrogen in our tests, none with a Hubbard U, it put 14 formation energies 0.1 eV per atom below their measured enthalpies, and made volumes 5% too small, on average. Its competing phases and elements may have used any of our builds. Put on one zero, their energies agreed within 0.13 meV per atom in nine of ten, but about one magnetic run in fifty ended in another state."}, "notes": ["The hull is built from a list of measured and predicted phases of these elements, in the same method. Most of those were relaxed by a learned potential and then loosely by DFT, which in a few left the potential's cell as it was.", "The formation energy leaves out zero-point energy, which matters with so much hydrogen.", "The cohesive energy is relative to free atoms, and not to free molecules.", "An organic compound can lie far above the hull and still keep, since its bonds change only over high barriers.", "The groups are judged by their atoms' distances, and leave out bonds to metals.", "A label such as C1 counts that element's sites, in the structure's order.", "The formation energy is relative to graphite, H₂ molecules, O₂ molecules and Cl₂ molecules.", "Our list of phases has no other structure of this formula, so none was compared.", "In a crystal of molecules, the gap in r²SCAN+rVV10 was typically 35 to 45% narrower than by G₀W₀ in our tests."], "values": {"formation_energy_eV_per_atom": -0.114, "energy_above_hull_meV_per_atom": 220, "cohesive_energy_eV_per_atom": 5.14, "band_gap_eV": 2.84, "gap_is_direct": false, "least_direct_gap_eV": 2.94, "density_g_per_cm3": 1.43, "volume_Å3_per_atom": 9.87, "magnetic_order": "none", "covalent_groups_of_non_metals_per_formula_unit": {"C16H13ClO2": 1}, "dimensions_of_bonding": 0, "is_polar": true, "nearest_neighbours_Å": {"H–O": 0.98, "C–H": 1.08, "C–O": 1.23, "C–C": 1.34, "C–Cl": 1.73}, "neighbours": {"C1, C2, C3, C5, C6, C7, C10, C11, C12, C13, C15, C17, C19, C20, C21, C24, C25, C26, C28, C29 and C30": "1 H at 1.08 to 1.09 Å and 2 C at 1.34 to 1.49 Å (C–C–C 118 to 125°)", "C4 and C27": "1 O at 1.23 Å and 2 C at 1.47 to 1.49 Å", "C8, C23, C31 and C32": "3 C at 1.39 to 1.52 Å", "C9 and C22": "1 H at 1.10 Å, 1 O at 1.41 to 1.43 Å and 2 C at 1.49 to 1.52 Å", "C14 and C18": "2 C at 1.39 Å (122° apart) and 1 Cl at 1.73 Å", "C16": "1 H at 1.09 Å and 2 C at 1.34 and 1.50 Å (C–C–C 125°)", "H1, H2, H3, H4, H6, H7, H8, H9, H10, H11, H12, H13, H14, H15, H16, H17, H18, H19, H20, H22, H23, H24, H25 and H26": "1 C at 1.08 to 1.10 Å", "H5 and H21": "1 O at 0.98 Å, facing 1 O at 1.76 to 1.82 Å (O–H···O 167 to 175°)", "O1 and O3": "1 C at 1.23 Å", "O2 and O4": "1 H at 0.98 Å and 1 C at 1.41 to 1.43 Å", "Cl1 and Cl2": "1 C at 1.73 Å"}, "lowest_mixture_of_other_formulas": [{"formula": "C", "share_of_atoms": 0.438}, {"formula": "CH4", "space_group": "I-43m", "share_of_atoms": 0.312, "formation_energy_eV_per_atom": -0.258, "structure_is_from": "the Materials Project"}, {"formula": "(H3O)Cl·2H2O", "space_group": "Cc", "share_of_atoms": 0.172, "formation_energy_eV_per_atom": -1.036, "structure_is_from": "the Materials Project"}, {"formula": "(H3O)Cl", "space_group": "R3m", "share_of_atoms": 0.078, "formation_energy_eV_per_atom": -0.969, "structure_is_from": "the Materials Project"}], "energy_above_that_mixture_meV_per_atom": 220}, "structure": {"cell": {"a": 6.402, "b": 9.369, "c": 11.992, "alpha": 68.28, "beta": 76.45, "gamma": 72.58}, "sites": [["C", "1a", 0, 0, 0], ["C", "1a", -0.0285, 0.8379, 0.5894], ["C", "1a", -0.0023, 0.8727, 0.4644], ["C", "1a", 0.0714, 0.5034, 0.3415], ["C", "1a", 0.1276, 0.8574, 0.6427], ["C", "1a", 0.159, 0.7342, -0.0046], ["C", "1a", 0.1924, 0.0443, 0.9345], ["C", "1a", 0.1806, 0.9266, 0.3914], ["C", "1a", 0.2096, 0.9651, 0.2543], ["C", "1a", 0.2545, 0.3886, 0.2971], ["C", "1a", 0.3111, 0.9113, 0.5702], ["C", "1a", 0.3376, 0.9451, 0.4453], ["C", "1a", 0.3517, 0.7766, 0.929], ["C", "1a", 0.3665, 0.9316, 0.9002], ["C", "1a", 0.4142, 0.8585, 0.2155], ["C", "1a", 0.4237, 0.4355, 0.2161], ["C", "1a", 0.4995, 0.3595, 0.9726], ["C", "1a", 0.4838, 0.3655, 0.5481], ["C", "1a", 0.4889, 0.5244, 0.5027], ["C", "1a", 0.5288, 0.4026, 0.8469], ["C", "1a", 0.5867, 0.9057, 0.1375], ["C", "1a", 0.6192, 0.3274, 0.1687], ["C", "1a", 0.6518, 0.3757, 0.0311], ["C", "1a", 0.6684, 0.2482, 0.5306], ["C", "1a", 0.6838, 0.5646, 0.4377], ["C", "1a", 0.7101, 0.4623, 0.7781], ["C", "1a", 0.7812, 0.7896, 0.1052], ["C", "1a", 0.8331, 0.4353, 0.9618], ["C", "1a", 0.8618, 0.4785, 0.8361], ["C", "1a", 0.8617, 0.2908, 0.4651], ["C", "1a", 0.8719, 0.4495, 0.4169], ["C", "1a", 0.9811, 0.8442, 0.0324], ["H", "1a", 0.0035, 0.1977, 0.4522], ["H", "1a", 0.0706, 0.9375, 0.2335], ["H", "1a", 0.1069, 0.8309, 0.7401], ["H", "1a", 0.1446, 0.6137, 0.0206], ["H", "1a", 0.0692, 0.1916, 0.2027], ["H", "1a", 0.2078, 0.1641, 0.9115], ["H", "1a", 0.2488, 0.2655, 0.3283], ["H", "1a", 0.3422, 0.6138, 0.5168], ["H", "1a", 0.3607, 0.31, 0.0266], ["H", "1a", 0.4325, 0.9272, 0.6116], ["H", "1a", 0.4178, 0.7336, 0.2567], ["H", "1a", 0.4114, 0.388, 0.802], ["H", "1a", 0.4287, 0.5594, 0.1827], ["H", "1a", 0.4806, 0.987, 0.3886], ["H", "1a", 0.4898, 0.6911, 0.901], ["H", "1a", 0.5801, 0.0307, 0.0958], ["H", "1a", 0.5963, 0.2064, 0.207], ["H", "1a", 0.6606, 0.1255, 0.567], ["H", "1a", 0.6921, 0.6874, 0.3997], ["H", "1a", 0.7335, 0.4948, 0.6801], ["H", "1a", 0.8148, 0.4347, 0.1945], ["H", "1a", 0.8661, 0.0894, 0.0258], ["H", "1a", 0.8289, 0.7955, 0.6456], ["H", "1a", 0.8785, 0.8549, 0.4228], ["H", "1a", 0.9523, 0.448, 0.0062], ["H", "1a", 1.0038, 0.5244, 0.7833], ["O", "1a", 0.0801, 0.6416, 0.3142], ["O", "1a", 0.2177, 0.1246, 0.1918], ["O", "1a", 0.7798, 0.6485, 0.1373], ["O", "1a", 0.8096, 0.3252, 0.2127], ["Cl", "1a", 0.24, 0.3127, 0.6273], ["Cl", "1a", 0.611, 0.9839, 0.8225]], "relaxed_in": "r²SCAN+rVV10", "before_relaxation": {"source": "a measured one from the Crystallography Open Database", "space_group": "P1", "cell": {"a": 6.59, "b": 9.747, "c": 12.225, "alpha": 68.97, "beta": 75.05, "gamma": 71.54}, "sites": [["C", "1a", 0, 0, 0], ["C", "1a", 0.0003, 0.8501, 0.5926], ["C", "1a", 0.0221, 0.8826, 0.4702], ["C", "1a", 0.0952, 0.5111, 0.3481], ["C", "1a", 0.1459, 0.8719, 0.6412], ["C", "1a", 0.1654, 0.7439, 0.0042], ["C", "1a", 0.1875, 0.0403, 0.9363], ["C", "1a", 0.1957, 0.937, 0.3963], ["C", "1a", 0.223, 0.9728, 0.2636], ["C", "1a", 0.2807, 0.4007, 0.3019], ["C", "1a", 0.3208, 0.9245, 0.5692], ["C", "1a", 0.3444, 0.9572, 0.4479], ["C", "1a", 0.352, 0.7835, 0.9396], ["C", "1a", 0.3651, 0.9304, 0.9069], ["C", "1a", 0.4249, 0.8712, 0.2195], ["C", "1a", 0.4469, 0.4419, 0.227], ["C", "1a", 0.5197, 0.3625, 0.9894], ["C", "1a", 0.5205, 0.3826, 0.5509], ["C", "1a", 0.5211, 0.534, 0.5047], ["C", "1a", 0.5441, 0.4007, 0.8665], ["C", "1a", 0.5945, 0.9122, 0.1442], ["C", "1a", 0.6403, 0.3382, 0.1762], ["C", "1a", 0.6679, 0.3815, 0.0415], ["C", "1a", 0.7023, 0.2716, 0.5368], ["C", "1a", 0.7116, 0.5717, 0.4415], ["C", "1a", 0.7158, 0.4592, 0.7959], ["C", "1a", 0.787, 0.8, 0.1088], ["C", "1a", 0.8389, 0.4403, 0.9687], ["C", "1a", 0.8618, 0.4789, 0.8466], ["C", "1a", 0.8903, 0.3111, 0.471], ["C", "1a", 0.8993, 0.4614, 0.4227], ["C", "1a", 0.9854, 0.8503, 0.0368], ["H", "1a", 0.0136, 0.2353, 0.4587], ["H", "1a", 0.0987, 0.9564, 0.2445], ["H", "1a", 0.1277, 0.8514, 0.723], ["H", "1a", 0.1592, 0.6433, 0.0268], ["H", "1a", 0.1649, 0.1614, 0.1487], ["H", "1a", 0.1952, 0.1407, 0.913], ["H", "1a", 0.2778, 0.2992, 0.3274], ["H", "1a", 0.3958, 0.6089, 0.516], ["H", "1a", 0.4031, 0.3238, 0.0369], ["H", "1a", 0.4227, 0.938, 0.6022], ["H", "1a", 0.4322, 0.7679, 0.248], ["H", "1a", 0.4448, 0.3869, 0.832], ["H", "1a", 0.4457, 0.5441, 0.2029], ["H", "1a", 0.4623, 0.9935, 0.3996], ["H", "1a", 0.4704, 0.7103, 0.9179], ["H", "1a", 0.5924, 0.0147, 0.1126], ["H", "1a", 0.6187, 0.2353, 0.2094], ["H", "1a", 0.6999, 0.1701, 0.5711], ["H", "1a", 0.7147, 0.6734, 0.4107], ["H", "1a", 0.732, 0.4852, 0.7137], ["H", "1a", 0.8276, 0.4241, 0.2075], ["H", "1a", 0.8802, 0.0742, 0.0191], ["H", "1a", 0.8838, 0.8127, 0.6418], ["H", "1a", 0.92, 0.8677, 0.4382], ["H", "1a", 0.9396, 0.4541, 0.0024], ["H", "1a", 0.9774, 0.5185, 0.7988], ["O", "1a", 0.1022, 0.6432, 0.3225], ["O", "1a", 0.2326, 0.1264, 0.2044], ["O", "1a", 0.7884, 0.6654, 0.1399], ["O", "1a", 0.83, 0.3373, 0.2129], ["Cl", "1a", 0.2781, 0.3347, 0.6285], ["Cl", "1a", 0.6032, 0.9801, 0.8294]]}}, "measured": ["The calculation began from the structure of COD 4133656 (Liu et al., Journal of the American Chemical Society, 2019, doi:10.1021/jacs.8b12796)."], "notes_on_the_results": {"notes": ["DFT reaches this structure both by itself and after a learned potential has taken the relaxation's first steps. No distortion of lower symmetry was looked for, except any that an order of spins or orbitals brings, so the crystal may be unstable against one.", "Its volume ends 8% smaller than in the measured structure from which it began. The calculation leaves out thermal and zero-point expansion.", "The strongest bonds, judged by their lengths, form separate C₁₆H₁₃O₂Cl groups, and the shortest contact between those is H–O at 1.76 Å. Between atoms other than H it is O–O at 2.74 Å.", "No moments survive from a start with parallel spins.", "The band gap is indirect, from the zone-boundary point k = (0, 0.5, 0.5) to the zone-boundary point k = (0.5, 0.5, 0). The least direct gap lies at the zone-boundary point k = (0, 0.5, 0.5). Here k is in the reciprocal axes of the conventional cell."]}, "run_times": {"relaxation_and_ground_state": ["The learned potential PET-MAD, first guess at the structure, which DFT may not use (64 atoms): 1.7 min on 4 vCPUs (AMD EPYC).", "r²SCAN+rVV10 single point, 2 runs (64 atoms, 18 k-points, spin-polarised): 25 to 47 s each on 16 vCPUs (Intel Xeon).", "r²SCAN+rVV10 relaxation, 4 runs (64 atoms): from 37 s (12 k-points, 12 steps) to 2.5 min (18 k-points, 13 steps) on 16 vCPUs (Intel Xeon), summing to 4.7 min.", "r²SCAN+rVV10 single point with band energies, 2 runs (64 atoms, 18 k-points): 60 s (bands at 54 k-points) and 87 s (bands at 95 k-points) on 16 vCPUs (Intel Xeon).", "Together these used 2.3 vCPU-hours."]}}